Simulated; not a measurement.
{"fragment": "CH2NH", "formula": "CH3N", "face": "W(110)", "about": "Part of a network of reactions for the thermal atomic layer deposition of W on itself. The slab was cut from the crystal at rev-vdW-DF2's lattice (a = 3.172 Å), and is 6.7 Å thick, with its lowest 50% of atoms held. In rev-vdW-DF2's tests of this slab with Cl, CO and an adatom, a finer k-mesh than the energies' moved an energy of adsorption by up to 0.04 eV (2.1%), a wider cell (where the site was the same) by 0.010 eV (0.5%), and more held layers by 0.02 eV (0.8%), where the percentages are of those energies' mean size.", "method": "Plane-wave PAW DFT. rev-vdW-DF2 made the structures and vibrations, from starts that learned potentials proposed, and r²SCAN+rVV10, optB88-vdW and RPBE are single points on those structures. optB88-vdW is close kin to rev-vdW-DF2, so their agreement shows little, and RPBE has no dispersion, so it binds large fragments too weakly. A star marks what is adsorbed. Each fragment is alone in its cell on a clean face, where a film that grows is crowded and rough. Energies are electronic, with no zero-point energy unless they say so. The slab is W64, with its lowest 32 atoms held, in a cell of 1.14 nm² by 22.5 Å, with a dipole correction. Its k-mesh is 3×3 for structures and 3×3 for energies, which are extrapolated from a Gaussian smearing of 0.2 eV. Each energy had a search for lower electronic states. rev-vdW-DF2's also tested for a magnet, and the other methods have spin only where it found one. Free molecules and solids were relaxed in rev-vdW-DF2 too, in cells and meshes of their own, and each method has one cutoff for them and the slab. Atoms count as bonded within 1.22 times the sum of their covalent radii plus 0.1 Å, and hollows of different stacking aren't told apart. Wavenumbers are with the slab held still, so by the reduced mass the stretch of a bond to one of its atoms is too low, by up to about half where that atom is much the lighter.", "search": "The learned potential PET-MAD relaxed 40 starts, which were made by docking it at random sites. It then tried 16 changes to the lowest. Another learned potential relaxed 96 more starts. DFT relaxed 4 of the proposed structures.", "known_errors": ["Against 9 binding energies of H, O and small molecules on Ru, Rh and Ir, derived from measurements, the mean absolute error was 0.33 eV (29% of the mean size) in rev-vdW-DF2, 0.49 (43%) in r²SCAN+rVV10, 0.33 (29%) in optB88-vdW and 0.29 (25%) in RPBE. In rev-vdW-DF2, all of them were too strong. RPBE's error is mostly that of NH₃ and two alkanes, which it binds too weakly or not at all. In rev-vdW-DF2, 7 differences between them of over 0.2 eV (0.61 on average) were 25% off, and 100% had the right sign. So rev-vdW-DF2 missed our pass mark (0.2 eV and 25%, with differences under 50% off and 85% right in sign). Trends between faces are barely tested. No measured case had a halogen, a precursor or a large ligand, or was on Mo or a compound.", "A random 75 early fragments were searched again, about three times as hard and from another seed. In rev-vdW-DF2 that found a state over 0.1 eV lower (3% of a mean formation energy) in 6 of them, by at most 0.8 eV. The larger ones among them had had about 50 to 65 starts on PET-MAD, where later ones have 112."], "adsorption_energy_eV": {"reaction": "CH2NH(g) → CH2NH*", "rev-vdW-DF2": -2.82, "r²SCAN+rVV10": -3.18, "optB88-vdW": -2.69, "RPBE": -1.95, "range": "1.23 eV, 46% of their mean size (0.49 eV without RPBE)", "signs": "agree"}, "formation_energy_eV": {"reaction": "CH4(g) + NH3(g) → CH2NH* + 2 H2(g)", "rev-vdW-DF2": -0.41, "r²SCAN+rVV10": -0.49, "optB88-vdW": -0.34, "RPBE": 0.51, "range": "1.00 eV, 229% of their mean size (0.15 eV without RPBE)", "signs": "differ, but only by RPBE's"}, "desorption": {"about": "Whole, by detailed balance with an ideal gas, assuming that every collision sticks with no barrier, on 15 sites a nm². It may react sooner. The adsorbate's atoms vibrate harmonically on a rigid slab, with imaginary modes and those under 50 cm⁻¹ raised to that, which understates the entropy of what is loosely bound.", "°C": [200, 300, 400], "rev-vdW-DF2_zero_point_change_on_adsorbing_eV": 0.02, "free_energy_of_adsorption_at_10_Pa_eV": {"rev-vdW-DF2": [-1.52, -1.25, -0.98], "r²SCAN+rVV10": [-1.88, -1.61, -1.34], "optB88-vdW": [-1.39, -1.12, -0.85], "RPBE": [-0.65, -0.38, -0.12]}, "log10_rate_constant_per_s": {"rev-vdW-DF2": [-12.0, -6.9, -3.3], "r²SCAN+rVV10": [-15.9, -10.0, -5.9], "optB88-vdW": [-10.6, -5.7, -2.3], "RPBE": [-2.8, 0.8, 3.2], "range": [13.1, 10.8, 9.1], "range_without_RPBE": [5.3, 4.3, 3.6]}}, "in_rev-vdW-DF2": {"bonded": "C to 3 W; H to 1 W; N to 2 W", "bonds_to_the_slab_Å": {"C1–W(s)": [2.27, 2.48, 2.62], "H3–W(s)": [2.08], "N4–W(s)": [2.12, 2.21]}, "own_bonds_Å": {"C1–H2": 1.1, "C1–H3": 1.16, "C1–N4": 1.47, "N4–H5": 1.02}, "bader_charge_e": -0.91, "bader_charges_e": {"C1": -0.16, "H2": 0.06, "H3": -0.01, "N4": -1.18, "H5": 0.38}, "work_function_eV": {"clean": 5.02, "with_it": 4.49}, "d_band_centre_of_the_bonded_atoms_when_clean_eV": 0.0, "largest_move_of_a_slab_atom_Å": 0.1, "wavenumbers_cm-1": "186 246 352 414 491 522 673 931 1040 1061 1216 1358 2356 2943 3355", "poses_and_their_eV_above_it_on_the_structures_mesh": [["C to 3 W; H to 1 W; N to 2 W", 0.0], ["C to 2 W; H to 1 W; N to 2 W", 0.18]], "structure_Å": "C1 0.00 0.00 1.75; H2 -0.76 0.17 2.53; H3 0.87 0.71 2.06; N4 0.49 -1.38 1.67; H5 0.51 -1.91 2.54; W(s) -1.63 0.80 0.06; W(s) -0.78 -1.82 0.03; W(s) 1.12 0.90 0.00; W(s) 1.99 -1.78 0.10"}, "run_times": ["a search for a fragment's poses with the learned potential PET-MAD (69 atoms): 217 s on 16 vCPUs (Intel Xeon).", "relaxations with a learned potential, and not DFT (69 atoms): 12 s on one shared H100.", "rev-vdW-DF2 relaxation of a slab, 5 runs (64 to 69 atoms): 78 to 891 s each on 16 vCPUs (AMD EPYC, Intel Xeon).", "rev-vdW-DF2 single point on a slab, with a search for lower electronic states, 3 runs (64 to 69 atoms): 35 to 435 s each on 16 vCPUs (AMD EPYC, Intel Xeon).", "r²SCAN+rVV10 single point on a slab, with a search for lower electronic states, 2 runs (64 to 69 atoms): 196 to 208 s each on 16 vCPUs (Intel Xeon).", "optB88-vdW single point on a slab, with a search for lower electronic states, 2 runs (64 to 69 atoms): 75 to 110 s each on 16 vCPUs (AMD EPYC, Intel Xeon).", "RPBE single point on a slab, with a search for lower electronic states, 2 runs (64 to 69 atoms): 36 to 104 s each on 16 vCPUs (AMD EPYC, Intel Xeon).", "rev-vdW-DF2 force constants of an adsorbate by finite differences in the DFT code (69 atoms): 1,246 s on 16 vCPUs (Intel Xeon)."]}